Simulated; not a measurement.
{"formula": "NaNO2", "space_group": "Imm2", "property": "lattice thermal conductivity", "of": {"temperature_K": 300}, "method": {"name": "the phonons' Boltzmann equation with three-phonon, four-phonon and isotope scattering, and wave-like tunnelling between branches, on forces from r²SCAN", "program": "The DFT code, phono3py 4.13 and FourPhonon 1.3, with our own scripts for the force constants", "known_error": "In our tests near 300 K, some in PBEsol, crystals that were too anharmonic for this method or had imaginary modes came out at 0.3 to 4 times the measured value."}, "notes": ["Wavevectors q are in the reciprocal axes of the conventional cell.", "The remaining notes are on the crystal's structure and ground state.", "The gap in r²SCAN is typically 20 to 30% too narrow, by our tests."], "caution": "Some of these results are doubtful; see the notes after them.", "structure": {"cell": {"a": 3.489, "b": 5.388, "c": 5.515}, "sites": [["Na", "2a", 0, 0, 0], ["N", "2a", 0, 0, 0.464], ["O", "4d", 0, 0.196, 0.5876]], "relaxed_in": "r²SCAN", "starting_structure": "a measured one from the Crystallography Open Database"}, "values": {"conductivity_W_per_m_K": null}, "ground_state": {"method": "r²SCAN", "program": "dft", "energy_above_hull_meV_per_atom": 29, "magnetic_order": "none"}, "notes_on_the_results": {"notes": ["The conductivity isn't settled, since the calculation gives its phonons a mean width of 26.7% of their frequencies, counting none as over 100%, which is too wide for the method, whose limit is 8%. That width may be the method's error, since the crystal has stiff bonds, with phonons up to 1381 cm⁻¹, and where such bonds swing, as in a molecular ion, this method can overstate four-phonon scattering. Without four-phonon scattering, whose calculated rates are unsure once they are so high, the mean width would be 3.0%. The fitted force constants give no imaginary phonon.", "The solution itself came to 1.26 W/(m K), as a mean over directions. That and the figures below may be far off, and count as no values. In our tests, crystals that were too anharmonic mostly came out at 0.4 to 0.9 times their measured conductivities, but CuI at 4 times. The force constants were fitted to the forces in 192 randomly displaced supercells, with Born charges found by perturbation theory with r²SCAN.", "By direction, the solution came to 0.82 W/(m K) along a, 1.54 along b and 1.40 along c.", "The heat capacity is 2.38 MJ/(m³ K). In displacements as large as classical thermal motion's, the cubic forces are 18% of the harmonic ones. The strongest bonds set that figure, which says little of a loosely held atom. Over all the modes, most of which carry little heat, the phonons' widths are on average 26.7% of their frequencies, and would be 3.0% without four-phonon scattering. Four-phonon collisions make 53% of the scattering of those that carry the heat.", "Half of the heat is carried by phonons below 69 cm⁻¹, and nine tenths below 147, in a spectrum that reaches 1381 and whose widest gap runs from 299 to 838. Half is carried by free paths of over 2.9 nm, in modes that hold 1.9% of the heat capacity. Half is carried by phonons that are faster than 2.8 km/s, and half by those that live longer than 1.0 ps. These medians follow whichever modes still carry the heat, so more scattering can raise them.", "By frequency, in steps of 20 cm⁻¹ from zero, the shares of the heat are 6, 21, 14, 19, 16, 10, 3, 4, 2 and 1%, with 5% above 200. By branch, counted from the lowest at each wavevector, the first 6 carry 22, 38, 29, 4, 2 and 1%, and the other 6 together 5%.", "These are the 8 modes with the largest shares of the heat on this mesh of 4,114 wavevectors, each with its number of equivalent wavevectors, its frequency, speed and lifetime, and their joint share: branch 3 at q = (0, 1/11, 1/11), ×4, 39 cm⁻¹, 4.9 km/s, 6.5 ps, 2.3%; branch 3 at q = (1/17, 0, 1/11), ×4, 33 cm⁻¹, 4.8 km/s, 6.3 ps, 2.2%; branch 2 at q = (1/17, 1/11, 0), ×4, 22 cm⁻¹, 2.3 km/s, 22 ps, 1.7%; branch 2 at q = (0, 1/11, 0), ×2, 14 cm⁻¹, 3.1 km/s, 19 ps, 1.7%; branch 3 at q = (1/17, 1/11, 1/11), ×8, 43 cm⁻¹, 4.8 km/s, 2.3 ps, 1.4%; branch 3 at q = (0, 0, 1/11), ×2, 31 cm⁻¹, 5.5 km/s, 5.3 ps, 1.4%; branch 3 at q = (0, 1/11, 0), ×2, 31 cm⁻¹, 5.3 km/s, 5.2 ps, 1.3%; branch 2 at q = (1/17, 0, 0), ×2, 13 cm⁻¹, 2.4 km/s, 22 ps, 1.1%. The modes nearest Γ also stand for the longer waves that the mesh misses, so their shares, and those of the lowest frequencies, depend on the mesh. The four-phonon rates are sampled at random, so the lifetime and share of a mode that is scattered mostly that way can be far off.", "It would be the same with one isotope of each element, and 1% lower by relaxation times, which treat every collision as resisting the flow. Tunnelling between modes gives 34% of it, or 0.42 W/(m K), which is left out of the shares of the heat above. Our own correction for the longest sound waves, which phono3py's mesh samples poorly, gives 5% of the conductivity. In grains of 100 nm, whose walls scatter every phonon, it is 1.19 W/(m K), or 94% as much. That includes 0.42 W/(m K) of tunnelling, which was calculated again with the walls' scattering added to the modes' widths. Of the heat in those grains, tunnelling aside, half is carried below 74 cm⁻¹ and nine tenths below 150, and the lowest three branches carry 88%. With tunnelling, the conductivity within such a grain is 0.77 W/(m K) along a, 1.46 along b and 1.33 along c. Tunnelling isn't calculated again for the mean value with one isotope of each element, but is held at 0.42 W/(m K). No value is given without four-phonon scattering, since it came out over three times as high or unphysical, as can happen where a mode has almost no three-phonon decay on the mesh.", "By the fitted force constants, the lowest optical mode at Γ is 137 cm⁻¹, moving the atoms mostly along a, with 100% of its kinetic energy on O; and the lowest mode of the waves that double the cell, at q = (0, 1/2, 1/2), is 53 cm⁻¹, moving the atoms mostly along a, with 54% of its kinetic energy on O and 39% on Na. A mode can be low because its atoms are heavy, so these shares needn't show which atom is held most loosely.", "At 300 K its phonons are strongly damped. Heat then also shifts their frequencies, which is left out, and can change the value by a third or more. The widths and the four-phonon share may be too high, and the conductivity too low, since the crystal has stiff bonds, with phonons up to 1381 cm⁻¹, and where such bonds swing, as in a molecular ion, this method can overstate four-phonon scattering.", "A separate calculation of its harmonic spectrum, by frozen waves, found no imaginary mode at its own wavevectors."]}, "run_times": {"this_property": ["Drawing of randomly displaced supercells: 2 s on 4 vCPUs (AMD EPYC).", "r²SCAN single point, 196 runs: from 4 s (16 atoms, 12 k-points) to 13 s (32 atoms, 16 k-points) on 4 vCPUs (AMD EPYC), summing to 23 min.", "r²SCAN DFPT permittivity and Born charges with their ground state (4 atoms, 180 k-points, further k-points of its own for the field's response): 9 s on 4 vCPUs (AMD EPYC).", "phono3py and FourPhonon, phonon Boltzmann transport with three-phonon scattering and randomly sampled four-phonon processes, after a fit of force constants to given forces (4 atoms, 4,114 three-phonon q-points): 7.0 min on 16 vCPUs (Intel Xeon).", "Together these used 3.4 vCPU-hours."]}}